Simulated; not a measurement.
{"formula": "U2Pd2Sn", "space_group": "P4/mbm", "property": "electric field gradients and quadrupole couplings", "method": {"name": "r²SCAN", "program": "our DFT code", "known_error": "In our tests on 74 crystals, none a known magnet or with a U, 83 quadrupole couplings lay typically 10% from the measured ones, but small ones can be far off, and in four salts with nearly degenerate d orbitals Fe's Mössbauer splittings were mostly 1.6 to 3 times too large."}, "notes": ["The gradients are for atoms at rest. Vzz is the tensor's principal value of largest size. A coupling is the size of eQVzz/h, for the isotope's tabulated quadrupole moment Q (Stone, IAEA, INDC(NDS)-0833, 2021).", "Spin–orbit coupling is left out, which can move the gradients at and beside U and Sn. In our tests it moved some heavy elements' by next to nothing, and Bi's in Bi₂Se₃ by over half.", "The gradient at Pd is what is left of large parts that cancel. In our repeats of gradients over 0.3 × 10²¹ V/m² that passed our other checks, our DFT code's and VASP's sizes differed by over a quarter at 3 of 36 sites of Pd and 12 of 55 of Pt.", "The remaining notes are on the crystal's structure and ground state.", "A partly filled 5f shell has several states in r²SCAN, and a calculation can end in one that is up to 0.1 eV per atom above the lowest, with another gap and another ranking of the magnetic orders. In our tests, r²SCAN's volumes for metals with moments on uranium ran from 4% too small to 7% too large.", "DFT can miss strong correlation in the 5f bands of uranium, so the real states at the Fermi level may be quite different.", "r²SCAN can give a metal moments that are too large, or that the real one lacks, and can choose the wrong order."], "caution": "Some of these results are doubtful; see the notes after them.", "structure": {"cell": {"a": 7.769, "c": 3.777}, "sites": [["U", "4g", 0.1781, 0.6781, 0], ["Pd", "4h", 0.3743, 0.8743, 0.5], ["Sn", "2b", 0, 0, 0.5]], "relaxed_in": "r²SCAN", "starting_structure": "a calculated one from the Materials Project"}, "values": {"sites": {"U": {"Vzz_1e21_V_per_m2": null}, "Pd": {"Vzz_1e21_V_per_m2": 10.8, "asymmetry": 0.36, "Vzz_axis": "along c", "isotope": "105Pd", "quadrupole_coupling_size_MHz": 172, "highest_NQR_line_MHz": 50.3}, "Sn": {"Vzz_1e21_V_per_m2": 5.63, "asymmetry": 0.0}}}, "ground_state": {"method": "r²SCAN", "program": "our DFT code", "energy_above_hull_meV_per_atom": 27, "magnetic_order": "antiferromagnetic"}, "notes_on_the_results": {"notes": ["In 10²¹ V/m², Vzz comes out as −8.96 (asymmetry 0.37) at U. That isn't given as a value, since the f shell may be partly filled, and this calculation can't be relied on for which of its orbitals are filled.", "By Löwdin's projections, Pd's d orbitals hold 9.17 electrons, and dxy + dx²−y² − (dxz + dyz)/2 − dz² is +0.02, with z along the axis of Vzz. These counts move charge from anions to cations, so they compare only between sites with like neighbours, and to about 0.03 electron. A positive imbalance makes Vzz more positive, but uneven p orbitals, which aren't counted, often outweigh it.", "At Sn, a coarser mesh of k-points may change the gradient by up to a quarter, or by 0.04 × 10²¹ V/m² where it is small.", "The gradients are those of the magnetic state, whose order, uneven filling of the orbitals or slight distortion can give a site a gradient or an asymmetry that the structure's symmetry forbids. Where it makes a site's atoms differ, the largest is given. Vzz runs from +5.06 to +5.63 at Sn. An NQR line leaves out the hyperfine field of that order, which would split it.", "The remaining notes are on the crystal's structure and ground state.", "The ground state's moments on uranium are the spins alone, without the orbital moments that spin–orbit coupling brings. The real moments on uranium, and their order, may be quite different, and in many such metals they vanish.", "In its magnetic order, a distortion shifts atoms by up to 0.01 Å, which is averaged out in the structure that is given."]}, "run_times": {"this_property": ["Our DFT code, r²SCAN single point with electric field gradients, 2 runs (20 atoms, spin-polarised): 3.2 min (256 k-points) and 3.4 min (384 k-points) on 16 vCPUs (AMD EPYC).", "Our DFT code, r²SCAN single point (20 atoms, 256 k-points, spin-polarised): 2.8 min on 16 vCPUs (AMD EPYC).", "Together these used 2.5 vCPU-hours."]}}